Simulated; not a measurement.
{"formula": "Sr3AlSb3", "space_group": "Cmce", "property": "surface energy and band edges", "of": {"face": "(1 0 0)", "termination": "2 Sr, with 2 Sb at 0.31 Å beneath it as cut"}, "method": {"name": "r²SCAN+rVV10 on a slab, with HSE06 for the band edges that are marked so", "program": "dft", "known_error": "In our tests on ten faces, ionisation energies were on average 0.4 eV off in HSE06 and 0.8 in r²SCAN, and up to 1.1 and 1.7 too low (MgO), and seven faces' affinities 0.3 and 0.4 eV off on average, and up to 0.9 and 1.2; the surface energy is untested."}, "notes": ["The cut breaks 8.6 Sr–Sb (3.35 Å) bonds per nm², for the two new faces together.", "The slab is bare and stoichiometric. A learned potential (PET-OMat) chose its cut and starting positions, from which r²SCAN+rVV10 relaxed it, with its middle held. A reconstruction may have been missed.", "The remaining notes are on the crystal's structure and ground state.", "Without spin–orbit coupling, a narrow gap in r²SCAN+rVV10 of a compound of Sb, Te, Hg or Tl can be too wide as well as too narrow.", "With spin–orbit coupling a gap in r²SCAN+rVV10 is usually too narrow, so it needn't be nearer the real one than the gap without."], "caution": "The crystal's structure or ground state is in some doubt; see the notes after the results.", "structure": {"cell": {"a": 20.419, "b": 6.906, "c": 13.525}, "sites": [["Sr", "8f", 0, 0.1888, 0.1466], ["Sr", "16g", 0.1758, 0.1968, 0.8702], ["Al", "8d", 0.4138, 0, 0], ["Sb", "8f", 0, 0.2126, 0.3929], ["Sb", "16g", 0.1605, 0.2114, 0.6223]], "relaxed_in": "r²SCAN+rVV10", "starting_structure": "a calculated one from the Materials Project", "slab": {"atoms": 56, "thickness_A": 20.4, "surface_cell": {"a": 6.91, "b": 13.53, "gamma": 90.0}}}, "values": {"surface_energy_J_per_m2": 0.49, "ionisation_energy_eV": 3.76, "electron_affinity_eV": 2.96, "ionisation_energy_hse06_eV": 3.87, "electron_affinity_hse06_eV": 2.84, "gap_at_face_eV": 0.8, "tensile_surface_stress_averaged_over_directions_N_per_m": 0.5, "outer_atoms_move_out_from_slab_middle_A": {"Sr": -0.14}}, "ground_state": {"method": "r²SCAN+rVV10", "program": "dft", "energy_above_hull_meV_per_atom": 0, "magnetic_order": "none"}, "notes_on_the_results": {"notes": ["The values leave out spin–orbit coupling, which takes the crystal's gap from 0.80 to 0.62 eV, and can move both band edges.", "The remaining notes are on the crystal's structure and ground state.", "The ground state's band edges weren't searched for again with spin–orbit coupling, so its gap with that may be too wide."]}, "run_times": {"this_property": ["The learned potential PET-OMat, first guess at the structure, which DFT may not use (28 atoms): 10 s on 4 vCPUs (AMD EPYC).", "The learned potential PET-OMat, screening and relaxations of candidate slabs, 4 runs: from 31 s (at most 128 atoms, 1 face) to 6.0 min (at most 128 atoms, 13 faces) on 16 vCPUs (AMD EPYC), summing to 10 min.", "r²SCAN+rVV10 relaxation in a fixed cell, 2 runs (28 atoms, cell with vacuum): 24 s (8 k-points, 5 steps) and 35 s (16 k-points, 4 steps) on 16 vCPUs (AMD EPYC).", "r²SCAN+rVV10 single point, 4 runs (28 atoms): from 34 s (45 k-points) to 2.9 min (15 k-points, cell with vacuum) on 4 vCPUs, summing to 5.9 min.", "r²SCAN+rVV10 relaxation in a fixed cell, 4 runs (cell with vacuum): from 55 s (56 atoms, 8 k-points, 4 steps) to 6.3 min (84 atoms, 8 k-points, 4 steps) on 16 vCPUs, summing to 9.8 min.", "r²SCAN+rVV10 single point, 7 runs: from 14 s (28 atoms, 9 k-points, cell with vacuum) to 1.9 min (84 atoms, 10 k-points, cell with vacuum) on 16 vCPUs, summing to 5.7 min.", "r²SCAN+rVV10 single point (28 atoms, 6 k-points, cell with vacuum): 42 s on 4 vCPUs (Intel Xeon).", "r²SCAN+rVV10 single point with band energies, 5 runs: from 13 s (28 atoms, 24 k-points, bands at 1 k-point) to 5.1 min (84 atoms, 10 k-points, bands at 15 k-points, cell with vacuum) on 16 vCPUs, summing to 9.8 min.", "HSE06 single point (28 atoms, 6 k-points): 14 s on 32 vCPUs (Intel Xeon).", "HSE06 single point, 3 runs (cell with vacuum): from 1.7 min (28 atoms, 6 k-points) to 6.7 min (56 atoms, 3 k-points) on 16 vCPUs (Intel Xeon), summing to 11 min.", "Together these used 13 vCPU-hours.", "These runs were for 3 cuts of its faces together."]}}